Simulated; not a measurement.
{"material": "amorphous SiO₂/largely crystalline HfO₂ with an oxide layer of 75% Nb and 25% Be", "family": "dipole layers between amorphous silica and largely crystalline hafnia", "design": {"dopant": "Nb", "codopant": "Be", "share": 25}, "added_cations_1e14_per_cm2": {"Be": 1.81, "Nb": 5.44}, "method": "Learned potentials made this structure. NEP89 quenched the two films, and PET-MAD relaxed them, and then, with every mass set to 25 u, melted the middle of the stack at 5000 K, held it at 3200 K for 4.5 ps, cooled it to 1400 K in 9 ps and then to 100 K, and relaxed it. r²SCAN at 500 eV (PAW, Γ point, dipole correction) then relaxed it for up to 12 steps, towards 0.12 eV/Å. Atoms tagged 0 stayed where the potentials put them, and those tagged 2 moved as one body. The undoped stacks' and crystalline oxides' values were calculated beforehand in the DFT code, with the same PAW files. A threshold shift is the vacuum step of a blank, which is the same stack with a layer of HfO₂, less this stack's.", "check_against_measurements": "This method missed its check: for six elements, differences between mean shifts were 0.32 V off, where 0.25 was allowed and predicting no change gives 0.44. That supports a large change's direction, and not its size. The other quantities are unchecked. No measured shift was compared for Be. No measured shift was compared for Nb.", "limits": "There is no silicon channel, gate metal or fixed charge, and the layer was put at the interface by hand. The potentials have no explicit long-range electrostatics. PET-MAD's energies favour large dipoles more than r²SCAN's do, so it probably exaggerates differences between layers. The slab's free faces can set its gap. The melt's height is fixed by an assumed volume for each oxide, which the added thickness mostly repeats.", "note": "This is one small glass. Its step scatters from glass to glass by 0.6 to 1.2 V, depending on the layer, so only the mean of many is a prediction. A state's shares are as the DFT code divides it among the atoms, and another division would give other shares.", "zero_of_the_shifts": "The blank only adds HfO₂ to HfO₂, which should shift nothing, yet its vacuum step lies 0.26 ± 0.05 V from that of the stack with no layer, for an unknown cause. So the zero of these shifts is unsure by about that much, and those from the blank were mostly more negative than the measured ones. This layer's mean shift is negative from the blank and positive from the stack with no layer, so the calculation doesn't show which way it moves a threshold.", "threshold_shift_of_all_cells_V": {"mean": -0.161, "standard_error": 0.064, "cells": 128, "mean_from_the_stack_with_no_layer": 0.104}, "r2SCAN": {"vacuum_step_hafnia_less_silica_eV": -2.15, "slab_gap_eV": 3.376, "highest_filled_state_shares": {"O": 0.95, "Si": 0.03, "Hf": 0.0, "Be": 0.01, "Nb": 0.01}, "lowest_empty_state_shares": {"O": 0.34, "Si": 0.0, "Hf": 0.1, "Be": 0.0, "Nb": 0.56}, "threshold_shift_V": 0.689, "largest_force_left_eV_per_angstrom": 0.063, "dopants": {"Be": {"effective_coordination_number": 2.9, "oxygen_bond_angstrom": 1.519, "share_of_its_oxygens_on_Si": 0.33, "share_of_its_oxygens_on_Hf": 0.17}, "Nb": {"effective_coordination_number": 4.76, "oxygen_bond_angstrom": 1.926, "share_of_its_oxygens_on_Si": 0.07, "share_of_its_oxygens_on_Hf": 0.79}}, "Si_O_Si_bridges": 45, "oxygens_on_one_Si": 6, "O_O_bonds": 0}, "structure_from_the_learned_potentials": {"cell_angstrom": [10.5, 10.5, 29.0], "elements": "O Si O O O O O O O O O O O Si Si Si O O Si Si O O O O Si Si O Si Si O Si O Si O O O O Si O Si Si O O O Si O O O O O Si O O O O O O O Si O Si O Si O O Si Si Si Si O O O Hf O O Hf Hf O O O O O O O O O O O O Hf O O O Hf O Hf O O O O O O Hf O Hf O O Hf Hf Hf O O Hf O O O Hf Hf O O O O Hf O Hf Hf O Hf O Hf O Hf O O Hf Hf O O O Hf O O O Hf O O Be Nb O O Nb O O Nb Nb O Nb O O O O Be O O O O O O Nb", "tags": "0110011100010000110011011111000110010011100000101001011000011110001100111112112222211121222111121121222111221121222211221121212211222112221112121111111111111111111111111", "positions_angstrom": [[9.02, 7.674, 5.946], [9.99, 7.828, 11.132], [3.032, 6.332, 10.615], [6.569, 7.898, 8.556], [5.704, 0.952, 7.598], [2.802, 8.34, 12.185], [6.921, 6.16, 13.015], [2.58, 1.879, 9.28], [7.184, 9.766, 6.008], [5.627, 4.313, 5.38], [6.888, 3.154, 7.265], [1.162, 2.976, 11.192], [9.786, 10.264, 5.906], [10.114, 6.482, 6.284], [3.222, 9.884, 6.226], [6.782, 3.162, 5.637], [0.561, 6.934, 10.276], [1.781, 6.054, 13.011], [4.653, 4.762, 6.646], [9.652, 3.538, 5.921], [5.852, 6.139, 10.382], [10.117, 4.5, 12.615], [3.261, 10.345, 7.778], [5.871, 2.801, 9.604], [5.808, 5.649, 11.945], [1.843, 6.198, 9.557], [2.018, 9.761, 9.967], [0.184, 5.866, 13.307], [9.175, 4.836, 8.543], [6.327, 1.685, 5.146], [5.993, 0.391, 6.074], [7.08, 10.08, 10.058], [3.045, 9.65, 11.248], [0.166, 2.249, 5.779], [3.303, 5.57, 6.221], [6.149, 1.692, 17.712], [5.41, 5.811, 7.612], [2.508, 6.942, 6.638], [4.53, 9.667, 10.582], [5.27, 2.832, 11.106], [7.736, 8.816, 9.264], [2.224, 7.022, 8.231], [3.272, 8.268, 6.146], [9.987, 6.098, 7.876], [8.67, 9.215, 6.437], [1.891, 0.118, 5.605], [8.589, 7.889, 10.315], [4.352, 3.371, 7.482], [5.644, 1.349, 11.647], [10.084, 5.055, 5.474], [0.534, 0.724, 6.309], [9.655, 4.292, 9.997], [1.067, 7.062, 5.927], [2.811, 0.453, 12.08], [5.962, 4.012, 11.968], [8.748, 9.251, 8.058], [8.274, 3.358, 5.065], [9.363, 3.619, 7.504], [5.638, 2.512, 8.071], [3.729, 3.35, 10.994], [5.901, 10.27, 11.21], [4.429, 6.172, 12.675], [10.136, 3.517, 11.332], [4.597, 10.316, 5.506], [0.81, 0.624, 7.938], [6.348, 6.304, 8.812], [2.365, 3.225, 10.14], [3.003, 6.733, 12.173], [2.168, 0.381, 8.828], [7.698, 5.417, 8.807], [6.288, 9.426, 12.491], [1.884, 4.561, 9.288], [9.791, 4.784, 16.545], [7.379, 8.656, 20.313], [3.355, 6.274, 20.32], [1.97, 0.796, 23.502], [1.595, 0.694, 19.896], [1.606, 0.174, 18.048], [3.719, 7.195, 23.934], [3.719, 10.002, 23.875], [7.218, 10.004, 23.882], [7.22, 1.945, 23.933], [3.719, 4.752, 23.88], [7.196, 3.272, 20.301], [7.901, 4.737, 15.685], [5.737, 4.163, 18.221], [8.959, 4.799, 21.926], [10.206, 1.055, 19.91], [8.968, 7.52, 22.119], [8.968, 0.798, 23.505], [5.468, 10.047, 21.921], [9.077, 5.993, 18.201], [0.151, 2.912, 16.044], [5.459, 9.471, 19.738], [1.954, 2.555, 18.981], [1.969, 6.047, 23.507], [9.309, 2.136, 11.615], [6.178, 0.595, 15.095], [8.958, 10.048, 21.921], [0.91, 6.304, 19.573], [7.217, 4.754, 23.888], [5.468, 4.798, 21.926], [5.47, 0.797, 23.506], [0.64, 8.956, 20.185], [5.143, 5.488, 19.805], [8.421, 9.171, 18.162], [3.719, 1.943, 23.932], [0.22, 3.383, 22.407], [5.556, 2.257, 19.465], [2.011, 4.599, 19.701], [1.967, 4.794, 21.924], [8.672, 3.425, 17.876], [3.721, 8.632, 22.404], [1.97, 2.268, 22.115], [5.469, 7.52, 22.121], [1.966, 10.043, 21.919], [7.144, 9.777, 16.433], [8.797, 4.411, 19.674], [0.217, 10.002, 23.872], [0.22, 7.195, 23.932], [3.541, 5.178, 18.198], [5.471, 9.602, 17.676], [0.22, 8.632, 22.403], [10.312, 9.412, 11.461], [7.219, 3.388, 22.41], [7.392, 2.566, 16.541], [7.221, 7.196, 23.935], [3.72, 3.384, 22.406], [6.869, 0.625, 19.903], [3.409, 10.073, 17.43], [0.221, 1.943, 23.932], [8.968, 6.049, 23.51], [5.472, 2.27, 22.121], [5.64, 7.37, 19.06], [6.983, 6.447, 14.961], [5.47, 6.048, 23.51], [8.969, 2.272, 22.119], [0.218, 4.753, 23.878], [8.344, 0.854, 16.46], [8.674, 10.342, 19.825], [4.144, 0.65, 19.393], [1.969, 7.517, 22.117], [0.131, 3.82, 20.332], [7.219, 8.637, 22.407], [2.629, 8.219, 17.941], [3.995, 3.579, 20.279], [2.251, 1.233, 13.178], [4.439, 1.384, 15.213], [3.412, 1.695, 16.875], [7.303, 5.845, 19.96], [7.632, 7.306, 18.663], [2.837, 3.999, 15.982], [9.883, 7.11, 12.595], [2.063, 7.725, 19.629], [9.896, 0.498, 12.456], [3.68, 10.138, 15.498], [1.702, 2.855, 17.04], [8.54, 10.468, 13.484], [3.636, 8.828, 20.346], [7.151, 7.349, 16.904], [0.744, 1.012, 13.548], [7.27, 9.531, 13.582], [10.365, 5.8, 14.902], [0.991, 4.515, 17.767], [5.461, 3.144, 15.69], [7.323, 8.544, 14.804], [3.346, 2.03, 13.938], [5.165, 6.008, 15.649], [4.51, 4.603, 16.66]]}, "structure_after_r2SCAN": {"cell_angstrom": [10.5, 10.5, 29.0], "elements": "O Si O O O O O O O O O O O Si Si Si O O Si Si O O O O Si Si O Si Si O Si O Si O O O O Si O Si Si O O O Si O O O O O Si O O O O O O O Si O Si O Si O O Si Si Si Si O O O Hf O O Hf Hf O O O O O O O O O O O O Hf O O O Hf O Hf O O O O O O Hf O Hf O O Hf Hf Hf O O Hf O O O Hf Hf O O O O Hf O Hf Hf O Hf O Hf O Hf O O Hf Hf O O O Hf O O O Hf O O Be Nb O O Nb O O Nb Nb O Nb O O O O Be O O O O O O Nb", "tags": "0110011100010000110011011111000110010011100000101001011000011110001100111112112222211121222111121121222111221121222211221121212211222112221112121111111111111111111111111", "positions_angstrom": [[9.02, 7.674, 5.946], [9.99, 7.909, 11.109], [3.004, 6.377, 10.616], [6.569, 7.898, 8.556], [5.704, 0.952, 7.598], [2.835, 8.377, 12.212], [6.878, 6.27, 13.001], [2.556, 1.887, 9.295], [7.184, 9.766, 6.008], [5.627, 4.313, 5.38], [6.888, 3.154, 7.265], [1.192, 3.043, 11.222], [9.786, 10.264, 5.906], [10.114, 6.482, 6.284], [3.222, 9.884, 6.226], [6.782, 3.162, 5.637], [0.544, 6.992, 10.258], [1.766, 6.104, 13.005], [4.653, 4.762, 6.646], [9.652, 3.538, 5.921], [5.833, 6.143, 10.373], [10.104, 4.574, 12.612], [3.261, 10.345, 7.778], [5.901, 2.831, 9.593], [5.795, 5.679, 11.939], [1.821, 6.228, 9.558], [2.042, 9.784, 9.991], [0.167, 5.955, 13.28], [9.175, 4.836, 8.543], [6.327, 1.685, 5.146], [5.993, 0.391, 6.074], [7.062, 10.135, 9.989], [3.069, 9.687, 11.272], [0.166, 2.249, 5.779], [3.303, 5.57, 6.221], [6.058, 2.127, 17.672], [5.41, 5.811, 7.612], [2.508, 6.942, 6.638], [4.552, 9.685, 10.609], [5.285, 2.88, 11.083], [7.719, 8.842, 9.248], [2.224, 7.022, 8.231], [3.272, 8.268, 6.146], [9.987, 6.098, 7.876], [8.67, 9.215, 6.437], [1.891, 0.118, 5.605], [8.572, 7.957, 10.328], [4.352, 3.371, 7.482], [5.637, 1.394, 11.624], [10.084, 5.055, 5.474], [0.534, 0.724, 6.309], [9.675, 4.322, 9.999], [1.067, 7.062, 5.927], [2.838, 0.489, 12.108], [5.978, 4.043, 11.975], [8.748, 9.251, 8.058], [8.274, 3.358, 5.065], [9.363, 3.619, 7.504], [5.638, 2.512, 8.071], [3.753, 3.406, 10.937], [5.928, 10.325, 11.176], [4.402, 6.159, 12.662], [10.157, 3.573, 11.343], [4.597, 10.316, 5.506], [0.81, 0.624, 7.938], [6.348, 6.304, 8.812], [2.368, 3.258, 10.124], [2.995, 6.767, 12.172], [2.168, 0.381, 8.828], [7.698, 5.417, 8.807], [6.396, 9.514, 12.449], [1.87, 4.591, 9.284], [9.738, 5.035, 16.53], [7.25, 9.056, 20.246], [3.208, 6.697, 20.258], [1.82, 1.225, 23.431], [1.481, 1.081, 19.804], [1.487, 0.872, 17.798], [3.568, 7.624, 23.862], [3.568, 10.431, 23.803], [7.067, 10.433, 23.811], [7.07, 2.374, 23.861], [3.569, 5.181, 23.808], [7.036, 3.669, 20.242], [7.828, 5.012, 15.646], [5.526, 4.552, 18.187], [8.809, 5.228, 21.855], [10.098, 1.421, 19.852], [8.818, 7.949, 22.047], [8.818, 1.227, 23.433], [5.317, 10.476, 21.85], [8.957, 6.316, 18.154], [0.046, 3.135, 16.044], [5.326, 9.852, 19.653], [1.885, 2.94, 19.04], [1.819, 6.476, 23.435], [9.336, 2.184, 11.611], [6.182, 1.005, 15.084], [8.808, 10.476, 21.849], [0.8, 6.722, 19.399], [7.067, 5.184, 23.816], [5.318, 5.228, 21.854], [5.32, 1.226, 23.435], [0.524, 9.38, 20.074], [4.984, 5.9, 19.739], [8.298, 9.472, 18.091], [3.569, 2.372, 23.861], [0.07, 3.812, 22.335], [5.418, 2.666, 19.399], [1.876, 5.004, 19.62], [1.816, 5.223, 21.853], [8.544, 3.738, 17.833], [3.571, 9.061, 22.332], [1.82, 2.697, 22.044], [5.319, 7.949, 22.05], [1.816, 10.472, 21.848], [7.074, 10.086, 16.357], [8.65, 4.773, 19.595], [0.067, 10.431, 23.801], [0.07, 7.624, 23.861], [3.371, 5.633, 18.118], [5.372, 10.007, 17.586], [0.07, 9.061, 22.331], [10.336, 9.489, 11.449], [7.069, 3.817, 22.338], [7.307, 2.861, 16.439], [7.07, 7.625, 23.864], [3.57, 3.812, 22.335], [6.738, 1.008, 19.825], [3.339, 10.527, 17.291], [0.071, 2.372, 23.86], [8.818, 6.478, 23.438], [5.321, 2.699, 22.049], [5.5, 7.785, 19.018], [6.862, 6.664, 14.93], [5.32, 6.477, 23.439], [8.819, 2.7, 22.047], [0.068, 5.182, 23.806], [8.276, 1.132, 16.532], [8.533, 10.726, 19.72], [3.999, 1.028, 19.291], [1.819, 7.946, 22.046], [-0.017, 4.24, 20.27], [7.068, 9.066, 22.335], [2.437, 8.778, 17.87], [3.857, 4.008, 20.225], [2.283, 1.4, 13.104], [4.433, 1.807, 15.087], [3.433, 2.093, 16.788], [7.153, 6.216, 19.9], [7.509, 7.644, 18.605], [2.68, 4.251, 15.982], [9.877, 7.195, 12.568], [1.942, 8.139, 19.532], [9.966, 0.578, 12.462], [3.655, 10.551, 15.382], [1.568, 2.991, 17.068], [8.623, 10.566, 13.523], [3.495, 9.246, 20.282], [6.966, 7.587, 16.886], [0.795, 1.149, 13.542], [7.399, 9.597, 13.51], [10.347, 5.953, 14.869], [0.872, 4.741, 17.742], [5.386, 3.52, 15.613], [7.298, 8.744, 14.8], [3.342, 2.343, 13.761], [5.008, 6.3, 15.554], [4.304, 4.939, 16.602]]}, "run_times": ["melt and quench of 2 cells with the learned potential PET-MAD, 64 runs (169 atoms): 3,645 to 6,798 s each on 4 vCPUs (AMD EPYC).", "r²SCAN relaxation, 128 runs (169 atoms): 113 to 1,267 s each on 16 vCPUs (AMD EPYC, Intel Xeon).", "HSE06 single point, 4 runs (169 atoms): 490 to 841 s each on 16 vCPUs (AMD EPYC, Intel Xeon)."]}